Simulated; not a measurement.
{"formula": "BaAu2P4", "space_group": "Fddd", "property": "point defect", "of": {"defect": "C on P's site"}, "method": {"name": "HSE06 supercell at one k-point, with the atoms held where r²SCAN left them after a search in PBEsol, and corrected for its size", "program": "VASP 6.6.1, with our DFT code for the band gap and the permittivities, and pydefect 0.10.1 for the correction", "known_error": "Only two deep acceptors' levels were checked, which were 0.06 and 0.13 eV deeper than measured."}, "notes": ["Charges from +1 to −1 were calculated, in a supercell of 56 atoms whose images lie 11.1 Å apart. There, at one mean-value k-point, away from Γ, VASP relaxed seven defect structures with PBEsol, and then, with r²SCAN, the best at each charge that the defect held. A relaxation stops, often at its first step in the second functional, once it is predicted to gain under 4 meV more in the first or 8 meV in the second, and that gain is counted. One that runs out of steps may have up to 50 meV left. The size correction (after Kumagai and Oba) uses a static permittivity of 14 to 24 by axis.", "Only the nearest neighbours are listed, so longer bonds may be left out."], "caution": "Some of these results are doubtful; see the notes after them.", "values": {"host_band_gap_eV": 0.69, "stable_charges": [1, 0, -1], "transition_levels": [{"charges": "+1/0", "above_valence_band_eV": 0.22, "below_conduction_band_eV": 0.47}, {"charges": "0/-1", "above_valence_band_eV": 0.61, "below_conduction_band_eV": 0.08}]}, "structure": {"origin_choice": 2, "cell": {"a": 6.456, "b": 9.061, "c": 22.313}, "sites": [["Ba", "8a", 0.125, 0.125, 0.125], ["Au", "16g", 0.125, 0.125, 0.2892], ["P", "32h", 0.0638, 0.0116, 0.546]], "relaxed_in": "r²SCAN", "starting_structure": "a measured one from the Crystallography Open Database"}, "ground_state": {"method": "r²SCAN", "program": "our DFT code", "energy_above_hull_meV_per_atom": 0, "magnetic_order": "none"}, "notes_on_the_results": {"notes": ["VASP then ran HSE06 on four of the defect's structures and on the perfect cell, with the atoms held. Those are the states that were stable in r²SCAN or might become so, and the hybrid hasn't tested any other charge. The valence-band top is the perfect cell's highest level, moved by r²SCAN's step from its k-point to the true top, and the gap of 0.7 eV is HSE06's by our DFT code. These values leave out spin–orbit coupling, which widens the ground state's gap by 0.05 eV.", "As the Fermi level rises through the gap, the defect's charge goes from +1 to 0, then −1. (+1/0) lies 0.22 eV above the valence-band top and 0.47 eV below the conduction-band bottom. (0/−1) lies 0.61 eV above the valence-band top and 0.08 eV below the conduction-band bottom.", "Counting from the valence-band top, the study from r²SCAN's energies, in the same gap, has (+1/0) at 0.17 eV; (0/−1) at 0.58 eV.", "At a charge of −1, it has 2 P at 1.78 Å and 1 Au at 2.07 Å, where P had 2 P at 2.21 Å and 1 Au at 2.36 Å, and lies 0.5 Å off the site. At a charge of 0, with one unpaired electron and 48% of the atoms' spin on one C, it has 2 P at 1.75 to 1.79 Å and 1 Au at 2.06 Å, where P had 2 P at 2.21 Å and 1 Au at 2.36 Å, and lies 0.8 Å off the site. At a charge of +1, it has 2 P at 1.70 to 1.79 Å and 1 Au at 2.07 Å, where P had 2 P at 2.21 Å and 1 Au at 2.36 Å, and lies 0.9 Å off the site.", "The level (0/−1) lies so near the conduction-band bottom that the charge −1 may not be stable.", "The remaining notes are on the crystal's structure and ground state.", "In r²SCAN, a gap as narrow as this crystal's is often half the real one, or less."]}, "run_times": {"this_property": ["Our DFT code, r²SCAN single point (14 atoms, 32 k-points): 8 s on 4 vCPUs (AMD EPYC).", "Our DFT code, HSE06 single point with band energies (14 atoms, 63 k-points, bands at 5 k-points): 3.9 min on 16 vCPUs (AMD EPYC).", "Our DFT code, r²SCAN single point with band energies (14 atoms, 72 k-points, bands at 4 k-points): 14 s on 4 vCPUs (AMD EPYC).", "Our DFT code, r²SCAN DFPT Γ-point phonons, permittivity and Born charges with their ground state (14 atoms, 96 k-points, 280-point k-mesh for the density and further k-points of its own for the field's response): 2.0 min on 16 vCPUs (AMD EPYC).", "Our DFT code, r²SCAN DFPT Γ-point phonons with their ground state (14 atoms, 297 k-points): 1.8 min on 16 vCPUs (AMD EPYC).", "pydefect, finite-size charge corrections, 25 runs: 2 to 4 s each on 4 vCPUs, summing to 69 s.", "Its runs, timed or not, include those on the perfect crystal, and the semilocal search for the defect's structures."]}}